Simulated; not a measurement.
{"formula": "Zn3(PO4)2", "space_group": "C2/c", "property": "large polarons", "method": {"name": "r²SCAN, by Fröhlich's model and Feynman's solution of it, from the band masses, the Born charges and the vibrations at Γ", "program": "dft", "known_error": "In our tests on six simple semiconductors and halides, the electrons' coupling lay within 20% of the value that follows from measurements in five (listed by Devreese, arXiv:cond-mat/0004497) and was half of it in CuCl (whose measured phonon we took from memory), and holes, edges of d or f bands and compounds of Pb, Bi or Po weren't tested."}, "notes": ["Masses are in electron masses, at the polar phonons' energy from each band edge, and α is the Fröhlich coupling. The model leaves out short-range forces, which can trap a carrier whatever its α.", "The remaining notes are on the crystal's structure and ground state.", "The gap in r²SCAN is typically 20 to 30% too narrow, by our tests."], "values": {"electron_frohlich_coupling": 2.44, "electron_polaron_binding_meV": 138, "electron_polaron_mass_m_e": 0.75, "hole_frohlich_coupling": 7.17, "hole_polaron_binding_meV": null, "hole_polaron_mass_m_e": null, "mean_longitudinal_polar_phonon_meV": 55}, "structure": {"cell": {"a": 8.192, "b": 5.647, "c": 14.971, "beta": 105.07}, "sites": [["Zn", "4e", 0, 0.2479, 0.25], ["Zn", "8f", 0.2323, 0.4456, 0.9323], ["P", "8f", 0.1597, 0.4296, 0.6286], ["O", "8f", 0.0074, 0.4702, 0.3542], ["O", "8f", 0.1191, 0.1942, 0.5779], ["O", "8f", 0.209, 0.0813, 0.2789], ["O", "8f", 0.2173, 0.3931, 0.0629]], "relaxed_in": "r²SCAN", "starting_structure": "a measured one from the Crystallography Open Database"}, "ground_state": {"method": "r²SCAN", "program": "dft", "energy_above_hull_meV_per_atom": 0, "magnetic_order": "none"}, "notes_on_the_results": {"notes": ["ε∞ is 2.72 and ε₀ is 6.44, and 1/ε∞ − 1/ε₀, as a mean over directions, is 0.212. The longitudinal polar modes that screen most lie between 23 and 144 meV. One mean stands for them only roughly.", "Electrons, at Γ: the conductivity mass is 0.46, and α uses ⟨√m⟩² = 0.45. Summed over the polar modes, α is 2.44, and with a mean phonon of 55 meV the length √(ħ/2mω) is 12.4 Å. The polaron is bound by 138 meV, and its mass is 0.75.", "Holes, at Γ: the conductivity mass is 4.2, and α uses ⟨√m⟩² = 4.0. Summed over the polar modes, α is 7.17, and with a mean phonon of 55 meV the length √(ħ/2mω) is 4.1 Å. The polaron is bound by 464 meV, and its mass is 91. With the band's anisotropy, the coupling adds to the polaron's mass, to first order, as α = 8.25 would in a round band. By direction and band, the masses run from about 2.2 to 12 or more, so one mass stands for them only roughly. The polaron's binding and mass count as no value, since so strongly coupled a carrier may well trap itself and hop, which a large polaron's model doesn't describe.", "Each band within 0.12 eV of an edge is calculated out to 0.4 Å⁻¹ from it, and interpolated smoothly between the calculated directions. The conductivity mass is from the carriers' mean squared speed in those bands, by Boltzmann's weights. Their kT is set to two fifths of the phonons' energy, so that a parabolic band's current would be carried at that energy.", "For the coupling and the range of masses, a band is taken as a parabola in each direction, which understates α and the polaron's mass where it flattens further out. Where it doesn't reach the phonons' energy, the parabola is fitted where it comes nearest to that, and is rough. In the coupling, a split-off band counts by its Boltzmann factor at 300 K, or is left out if it's over 0.04 eV away and flat in some direction. A polaron's mass is the conductivity mass times the factor that Feynman's whole solution gives for the ellipsoid that best fits its band."]}, "run_times": {"this_property": ["r²SCAN DFPT Γ-point phonons, permittivity and Born charges with their ground state (26 atoms, 32 k-points, further k-points of its own for the field's response): 62 s on 16 vCPUs (AMD EPYC).", "r²SCAN single point with band energies (26 atoms, 32 k-points, bands at 105 k-points): 16 s on 16 vCPUs (AMD EPYC).", "Together these used 21 vCPU-minutes."]}}